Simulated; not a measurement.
{"formula": "Ag6RhBr12", "space_group": "R-3", "property": "plasma frequency and Fermi velocity", "method": {"name": "r²SCAN+rVV10", "program": "The DFT code and BoltzTraP2 26.3.1", "known_error": "In our tests on 28 metals, its plasma frequencies missed the measured ones by 13% in the median and were mostly too high, most of all in the magnets Fe and FeSn, at 1.7 and 2.6 times the measured."}, "notes": ["BoltzTraP2 interpolated the bands from 222 irreducible k-points. The sums over the Fermi surface are at 300 K, without spin–orbit coupling. The plasma frequency is Drude's, unscreened. All electrons are taken to have one mean free path λ, which isn't calculated. Correlations that make electrons heavier are left out."], "caution": "The crystal's structure or ground state is in some doubt; see the notes after the results.", "structure": {"cell": {"a": 11.65, "c": 12.681}, "sites": [["Ag", "18f", 0.0328, 0.2676, 0.6526], ["Rh", "3a", 0, 0, 0], ["Br", "18f", 0.0156, 0.1966, 0.3803], ["Br", "18f", 0.0224, 0.1834, 0.8866]], "relaxed_in": "r²SCAN+rVV10", "starting_structure": "a calculated one from the Alexandria database"}, "values": {"plasma_frequency_eV": 1.07, "rms_fermi_velocity_1e5_m_per_s": 1.57, "resistivity_times_mean_free_path_1e-16_ohm_m2": 72.8, "lowest_plasma_frequency_eV": 0.47, "highest_plasma_frequency_eV": 1.27, "resistivity_times_mean_free_path_along_best_axis_1e-16_ohm_m2": 53.0, "resistivity_times_mean_free_path_along_worst_axis_1e-16_ohm_m2": 289}, "ground_state": {"method": "r²SCAN+rVV10", "program": "dft", "energy_above_hull_meV_per_atom": 32, "magnetic_order": "none"}, "notes_on_the_results": {"notes": ["The plasma frequency is 1.27 eV in the ab plane and 0.47 along c, with a root mean square of 1.07. On their own k-mesh, these sums have 0.46 states per eV and atom at the Fermi level.", "The resistivity times λ is 53.0 × 10⁻¹⁶ Ω m² in the ab plane and 289 along c, with a harmonic mean of 72.8.", "The remaining notes are on the crystal's structure and ground state.", "The crystal's relaxation moved far from the starting structure.", "The crystal's strongest bonds, judged by their lengths, formed layers before its relaxation, and now form a three-dimensional network.", "By the formula's charges, there are holes on its Ag or its anions, which r²SCAN+rVV10 may spread too far. So the real crystal may have moments or a gap, as most other salts with such holes do in our calculations."]}, "run_times": {"this_property": ["r²SCAN+rVV10 single point with band energies, 5 runs (19 atoms, 108 k-points): from 18 s (bands at 32 k-points) to 1.9 min (bands at 320 k-points) on 16 vCPUs (Intel Xeon), summing to 4.6 min.", "BoltzTraP2, band interpolation and Boltzmann transport, 3 runs (19 atoms, 6 bands): from 3 s (32 irreducible k-points) to 3 s (222 irreducible k-points) on 4 vCPUs (AMD EPYC), summing to 9 s.", "Together these used 74 vCPU-minutes."]}}